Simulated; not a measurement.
{"material": "A free film of antipolar orthorhombic (Pbca) HfO2 with (001) faces, 6 layers of cations thick, with its lattice free, bare", "series": ["A free film of antipolar orthorhombic (Pbca) HfO2 with (001) faces, 6 layers of cations thick, bare. What changes is the strain.", "A free film of HfO2 with faces that come from the fluorite cube's {100}, 6 layers of cations thick, with its lattice free, bare. What changes is the phase and its face.", "A free film of a compound in the phase antipolar orthorhombic (Pbca) with (001) faces, 6 layers of cations thick, with its lattice free, bare. What changes is the compound."], "method": "Plane-wave PAW DFT in VASP 6.6.1, with static nuclei and a 600 eV cutoff, on a neutral periodic film of Hf24O48 with 14 Å of vacuum and a dipole correction. It was cut from the crystal's r²SCAN+rVV10 structure (indexed on a cell of 9.976, 5.215 and 5.042 Å at 90.0°, 90.0° and 90.0°), with a face of 5.215 × 9.976 Å at 90.0°. Energies are on a 2×1 k-mesh that is shifted off Γ. Levels are on a 2×2 one with Γ, which can miss a band's edge, and so are HSE06's energies, as differences from r²SCAN+rVV10's. One-shot HSE06 is HSE06's energy and levels on r²SCAN+rVV10's orbitals, without self-consistency. There is no vibrational energy, substrate or electrode. It began as the film that was found at that lattice with the help of the learned potential PET-MAD, whose search is in its own record, and r²SCAN+rVV10 then relaxed its atoms and its face's cell, with steps from PET-MAD. Areas are those before that, and its bonds are compared with the crystal's with that strain undone. Every atom was free, with no symmetry. The other functionals' values are single points on that structure and on its crystal's. By our own marks, a film keeps its phase if at most a twentieth of its middle layers' bonds break, as few are new, and as vectors they lie within 0.35 Å of the crystal's on average. A bond that moves by over 1.2 Å counts as broken.", "known_errors": ["r²SCAN+rVV10's bare surface energies, as means over Wulff shapes, against 17 measured on oxides, nearly all by calorimetry on powders: 28% off on average (our mark is 25%), and 7 are too large in size; the changes between them are 79% off (mark 50%), and 37 of 49 go the right way. This missed our marks. The measurements disagree too: monoclinic ZrO2 has 3.45 J/m² by its heat of solution (Radha et al., 2009), and 1.93 by that of adsorbing water (Drazin and Castro, 2015).", "r²SCAN+rVV10's shifts of the outer atoms, against 18 from diffraction on TiO2, Al2O3, MgO and ZnO: 64% off on average (our mark is 40%), and 12 are too large in size; 16 of 18 have the right sign. This missed our marks.", "The crystals' ionisation energies in HSE06, one-shot or self-consistent, against 9 from photoemission on oxides and GaN: 7% off on average (our mark is 10%), and 3 are too large in size; the changes between them are 71% off (mark 50%), and 24 of 27 go the right way. This missed our marks.", "A search with twice the effort, from another seed, found a lower form, by over 0.02 J/m², in 0 of 40 bare films that keep their phase. The largest gain was 0.00 J/m², or 0% of their mean surface energy.", "The records give the forms so found, but a film with no such start may have missed as much.", "In PBEsol, Quantum ESPRESSO's energies for each area differ from VASP's by 1.1% on average, in 82 of our bare films.", "On average over the 348 of our bare HfO2 films that had both, one-shot HSE06 differs from self-consistent HSE06 by 0.3% in the energy for each area, +0.05 eV (+0.6%) in the ionisation energy and +0.13 eV (+2.5%) in the gap.", "Another code, our DFT code, with its own PAW files, puts the polar, antipolar and tetragonal crystals' r²SCAN+rVV10 energies over the monoclinic's within 2.1 meV per cation of VASP's, and within 3.5%."], "doubts": ["It was cut through a plane of cations, which left at least one face grooved or stepped, with its outer plane only partly filled. Its layers here are equal groups of cations in order of their heights as cut, and one may span two planes.", "Some of these results are doubtful; see the notes after them."], "thickness_at_the_crystal's_density_nm": 1.51, "r²SCAN+rVV10_phase": "Of the 100 bonds that its middle has as cut, it has broken 0, and it has made 0 new. As vectors they lie 0.07 Å from the crystal's. The coordination there is 6.8. So it keeps its phase.", "energies": {"about": "The film's energy over that of its crystal, for the area of its two faces, so it's their mean.", "surface_energy_J_per_m2": {"r²SCAN+rVV10": 2.2, "r²SCAN": 1.918, "PBEsol": 1.762, "LDA": 2.005, "one-shot HSE06": 1.749, "spread_as_percent_of_the_main_value": 21}, "the_compound's_usual_phase": "monoclinic (P2₁/c)", "the_film's_energy_over_that_phase's_crystal_meV_per_cation": {"r²SCAN+rVV10": 619.4, "r²SCAN": 563.2, "PBEsol": 519.1, "LDA": 571.4, "one-shot HSE06": 530.3}, "its_own_crystal's_part_of_that_meV_per_cation": {"r²SCAN+rVV10": 24.0, "r²SCAN": 44.1, "PBEsol": 42.3, "LDA": 28.9, "one-shot HSE06": 56.9}}, "r²SCAN+rVV10_stress": {"principal_strains_percent": [0.62, -0.9], "energy_gained_by_freeing_the_lattice_meV_per_cation": 2.6}, "levels_eV": {"the_top's_vacuum_over_the_bottom's": {"r²SCAN+rVV10": 0.0, "r²SCAN": 0.0, "PBEsol": 0.0, "LDA": 0.0}, "about_the_edges": "Against the vacuum beside each face. The film's own edges are its last filled and first empty levels, wherever in the film they lie. The crystal's edges are those of the bulk, placed by the mean potential at the middle layers' cations, so they leave out surface states and confinement.", "the_film's_own_edges": {"r²SCAN+rVV10": {"top": {"ionisation_energy": 7.12, "electron_affinity": 3.09}, "bottom": {"ionisation_energy": 7.12, "electron_affinity": 3.09}, "gap": 4.03}, "one-shot HSE06": {"top": {"ionisation_energy": 7.88, "electron_affinity": 2.66}, "bottom": {"ionisation_energy": 7.87, "electron_affinity": 2.65}, "gap": 5.22}}, "the_crystal's_edges": {"r²SCAN+rVV10": {"top": {"ionisation_energy": 7.87, "electron_affinity": 2.94}, "bottom": {"ionisation_energy": 7.86, "electron_affinity": 2.94}, "gap": 4.92}, "one-shot HSE06": {"top": {"ionisation_energy": 8.62, "electron_affinity": 2.45}, "bottom": {"ionisation_energy": 8.62, "electron_affinity": 2.44}, "gap": 6.18}}}, "r²SCAN+rVV10_structure": {"about": "Coordinations are Hoppe's effective ones, with their weighted bond lengths. An anion's charge is Bader's, with its hydrogens'. A face's anions are those down to 1.2 Å under its outer layer of cations.", "space_group_within_0.05_A": "Pca2_1", "its_cut_leaves_two_like_faces": true, "the_crystal": {"coordination": 6.9, "bond_A": 2.132, "bader_charge_e": 2.66, "anions": ["8 O on 3 cations at 2.10 Å, -1.32 e", "8 O on 4 cations at 2.17 Å, -1.34 e"]}, "layers_of_cations_from_the_top": {"coordination": [5.5, 6.7, 6.8, 6.8, 6.7, 5.5], "bond_A": [2.076, 2.13, 2.132, 2.132, 2.13, 2.076], "bader_charge_e": [2.59, 2.64, 2.66, 2.66, 2.64, 2.59]}, "each_face's_anions_and_any_foreign_ones_inside": {"top": ["2 O on 2 cations at 1.97 Å, -1.22 e", "4 O on 3 cations at 2.11 Å, -1.30 e", "2 O on 4 cations at 2.18 Å, -1.33 e"], "bottom": ["2 O on 2 cations at 1.97 Å, -1.22 e", "4 O on 3 cations at 2.11 Å, -1.30 e", "2 O on 4 cations at 2.18 Å, -1.33 e"]}, "cell_A": [[5.248, 0.0, 0.0], [0.0, 9.887, 0.0], [0.0, 0.0, 30.3]], "fractional_positions": {"O": "0.7884 0.7939 0.7685; 0.2885 0.7043 0.7685; 0.7257 0.5007 0.7107; 0.2257 0.9976 0.7107; 0.2047 0.4837 0.7076; 0.7047 0.0146 0.7076; 0.6868 0.7552 0.6871; 0.1868 0.7431 0.6871; 0.6067 0.2924 0.6491; 0.1067 0.2060 0.6491; 0.7610 0.5233 0.6251; 0.2610 0.9751 0.6251; 0.2326 0.4729 0.6238; 0.7326 0.0254 0.6238; 0.8785 0.7944 0.6028; 0.3787 0.7039 0.6027; 0.3738 0.2076 0.5642; 0.8738 0.2908 0.5642; 0.7372 0.5233 0.5420; 0.2371 0.9751 0.5420; 0.7618 0.0236 0.5411; 0.2619 0.4748 0.5411; 0.1229 0.7081 0.5191; 0.6228 0.7903 0.5191; 0.6228 0.2903 0.4809; 0.1229 0.2081 0.4809; 0.2619 0.9748 0.4589; 0.7618 0.5236 0.4589; 0.2371 0.4751 0.4580; 0.7372 0.0233 0.4580; 0.8738 0.7908 0.4358; 0.3738 0.7076 0.4358; 0.3786 0.2038 0.3973; 0.8785 0.2944 0.3973; 0.2325 0.9729 0.3762; 0.7325 0.5254 0.3762; 0.7610 0.0232 0.3749; 0.2610 0.4750 0.3749; 0.1067 0.7060 0.3509; 0.6067 0.7923 0.3509; 0.1867 0.2431 0.3129; 0.6867 0.2551 0.3129; 0.7047 0.5145 0.2924; 0.2047 0.9836 0.2924; 0.7257 0.0006 0.2893; 0.2257 0.4976 0.2893; 0.2885 0.2042 0.2315; 0.7884 0.2938 0.2315", "Hf": "0.4744 0.8468 0.7369; 0.9744 0.6514 0.7369; 0.4603 0.5876 0.6691; 0.9603 0.9107 0.6691; 0.9571 0.3893 0.6662; 0.4571 0.1090 0.6662; 0.0334 0.1146 0.5839; 0.5335 0.3838 0.5839; 0.5361 0.8777 0.5821; 0.0361 0.6206 0.5821; 0.4641 0.1124 0.5012; 0.9641 0.3860 0.5011; 0.9641 0.8860 0.4989; 0.4641 0.6124 0.4988; 0.5360 0.3777 0.4179; 0.0361 0.1206 0.4179; 0.5335 0.8838 0.4161; 0.0334 0.6146 0.4161; 0.9571 0.8893 0.3338; 0.4571 0.6089 0.3338; 0.9602 0.4106 0.3309; 0.4602 0.0876 0.3309; 0.9744 0.1514 0.2632; 0.4744 0.3468 0.2631"}}, "notes_on_the_results": {"doubts": ["It isn't the lowest form, as even at the crystal's own lattice a film that we count as having left this phase lies 0.15 J/m² lower in r²SCAN+rVV10."]}, "run_times": ["a crystal's r²SCAN+rVV10 relaxation in VASP, with steps from PET-MAD, 2 runs (12 to 24 atoms): 473 to 482 s each on 16 vCPUs (AMD EPYC).", "a search of the faces with the learned potential PET-MAD, 6 runs (72 atoms): 271 to 755 s each on 16 vCPUs (AMD EPYC, Intel Xeon).", "a film's r²SCAN+rVV10 relaxation in VASP, with steps from PET-MAD, 6 runs (72 atoms): 733 to 1,282 s each on 16 vCPUs (AMD EPYC, Intel Xeon).", "relaxations with the learned potential PET-MAD, 4 runs (72 atoms): 45 to 161 s each on 8 vCPUs (AMD EPYC).", "a film's single points in VASP, in r²SCAN+rVV10, r²SCAN, PBEsol and the LDA, with Bader's charges by critic2 (72 atoms): 2,023 s on 16 vCPUs (Intel Xeon).", "a film's one-shot HSE06 single point in VASP, after one in r²SCAN+rVV10 (72 atoms): 1,176 s on 32 vCPUs (AMD EPYC).", "a crystal's single points in VASP, in r²SCAN+rVV10, r²SCAN, PBEsol and the LDA, with Bader's charges by critic2 (24 atoms): 298 s on 8 vCPUs (AMD EPYC).", "a crystal's one-shot HSE06 single point in VASP, after one in r²SCAN+rVV10, 2 runs (24 atoms): 238 to 265 s each on 16 vCPUs (AMD EPYC, Intel Xeon).", "a crystal's single points in VASP, in r²SCAN+rVV10, r²SCAN, PBEsol and the LDA, with Bader's charges by critic2, 2 runs (12 to 24 atoms): 176 to 325 s each on 16 vCPUs (AMD EPYC).", "a crystal's one-shot HSE06 single point in VASP, after one in r²SCAN+rVV10 (12 atoms): 135 s on 8 vCPUs (AMD EPYC)."]}